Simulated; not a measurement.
{"series": "Wet etching by water, with 3 further water molecules: Si(OH)₃ bound to a bridging C", "what_changes": "the group that leaves", "about": "These values are gathered from the members' own records, and the series may have further members that aren't given here. A pair of members is compared in the methods that have both. The methods disagree on it if two put it in opposite orders, each by more than any stated margin, and it's otherwise too close to tell if one is within that margin. Signs are counted likewise. A percentage is null where the mean size is within the margin. Agreement between methods doesn't show that they're right.", "quantities": [{"quantity": "the free-energy barrier at 25 °C, in kJ/mol, as the largest rise from the separate reactants, their complex or an intermediate", "methods_and_checks": ["Each cluster is a free molecule, whose name gives the bond that breaks after a dash, or as atoms 1 and 2 of its SMILES, and one step's rate isn't a film's etch rate. The functionals' values are def2-TZVPD single points by PySCF 2.15.1, in SMD water unless another continuum is named, on B3LYP-D4's structures, which a learned potential proposed, and with B3LYP-D4's vibrations. Any CCSD(T) is Psi4 1.11's DLPNO, with MP2's correction to the basis limit and ωB97M-V's solvation. The separate reactants are the cluster alone, and the etchant with its waters, each at 1 mol/L but for water, which is pure. Every method's barrier is along the path whose top is the lowest found by ωB97M-V, though it may start from a minimum beside that path, and every method's highest free energy is on that same path, which needn't be the lowest by the other methods. These calculations missed their check against measurements. ωB97M-V's barriers are 13 kJ/mol (17%) off on average for molecules in water, and order 49 of 53 clearly different pairs rightly, but its differences are about as far off as the measured ones are large. Against films' etch rates it's 27 kJ/mol (30%) off for Si, Ge and their compounds, and 44 (54%) too low for metals' oxides. It orders only 24 of 35 clear pairs of films rightly, and wrongly makes nitride faster than silica in dilute HF, and Ge slower than Si in H₂O₂."], "members": [{"member": "Si(OH)₃–CH₃", "note": "Associative.", "ωB97M-V": 207.9, "PBE0-D3(BJ)": 201.1, "r²SCAN-D4": 185.5, "LC-ωPBE-D3(BJ)": 207.9, "CCSD(T)": 220.0, "ωB97M-V in C-PCM": 214.1}, {"member": "Si(OH)₃–CH₂CH₂SiH₃", "note": "Direct.", "ωB97M-V": 200.6, "PBE0-D3(BJ)": 197.2, "r²SCAN-D4": 181.5, "LC-ωPBE-D3(BJ)": 202.4, "ωB97M-V in C-PCM": 207.4}, {"member": "Si(OH)₃–CH₂SiH₃", "note": "Associative.", "ωB97M-V": 183.2, "PBE0-D3(BJ)": 175.5, "r²SCAN-D4": 166.6, "LC-ωPBE-D3(BJ)": 193.3, "CCSD(T)": 194.1, "ωB97M-V in C-PCM": 191.3}, {"member": "Si(OH)₃–CH₂Si(OH)₃", "note": "Associative. Its record lists a doubt.", "ωB97M-V": 171.9, "PBE0-D3(BJ)": 164.0, "r²SCAN-D4": 156.7, "LC-ωPBE-D3(BJ)": 181.0, "ωB97M-V in C-PCM": 176.7}, {"member": "Si(OH)₃–CH(SiH₃)₂", "note": "Associative.", "ωB97M-V": 152.9, "PBE0-D3(BJ)": 145.5, "r²SCAN-D4": 138.5, "LC-ωPBE-D3(BJ)": 161.8, "ωB97M-V in C-PCM": 166.2}, {"member": "Si(OH)₃–C(SiH₃)₃", "note": "Direct.", "ωB97M-V": 126.4, "PBE0-D3(BJ)": 117.8, "r²SCAN-D4": 108.8, "LC-ωPBE-D3(BJ)": 135.2, "ωB97M-V in C-PCM": 134.5}], "agreement": {"margin": 4.0, "all methods": {"on_each_member's_sign": {"agree": 6, "disagree": 0}, "on_each_pair's_order": {"agree": 14, "disagree": 0, "too_close_to_tell": 1}}, "PBE0-D3(BJ) against ωB97M-V": {"on_each_member's_sign": {"agree": 6, "disagree": 0}, "on_each_pair's_order": {"agree": 14, "disagree": 0, "too_close_to_tell": 1}, "mean_difference": -6.97, "mean_absolute_difference_as_percent_of_the_mean_size": 4.0, "mean_absolute_difference_in_changes_between_members_as_percent_of_their_mean_size": 5.3}, "r²SCAN-D4 against ωB97M-V": {"on_each_member's_sign": {"agree": 6, "disagree": 0}, "on_each_pair's_order": {"agree": 14, "disagree": 0, "too_close_to_tell": 1}, "mean_difference": -17.6, "mean_absolute_difference_as_percent_of_the_mean_size": 10.1, "mean_absolute_difference_in_changes_between_members_as_percent_of_their_mean_size": 9.4}, "LC-ωPBE-D3(BJ) against ωB97M-V": {"on_each_member's_sign": {"agree": 6, "disagree": 0}, "on_each_pair's_order": {"agree": 15, "disagree": 0}, "mean_difference": 6.45, "mean_absolute_difference_as_percent_of_the_mean_size": 3.7, "mean_absolute_difference_in_changes_between_members_as_percent_of_their_mean_size": 12.9}, "ωB97M-V in C-PCM against ωB97M-V": {"on_each_member's_sign": {"agree": 6, "disagree": 0}, "on_each_pair's_order": {"agree": 15, "disagree": 0}, "mean_difference": 7.88, "mean_absolute_difference_as_percent_of_the_mean_size": 4.5, "mean_absolute_difference_in_changes_between_members_as_percent_of_their_mean_size": 8.8}, "CCSD(T) against ωB97M-V": {"on_each_member's_sign": {"agree": 2, "disagree": 0}, "on_each_pair's_order": {"agree": 1, "disagree": 0}, "mean_difference": 11.5, "mean_absolute_difference_as_percent_of_the_mean_size": 5.9, "mean_absolute_difference_in_changes_between_members_as_percent_of_their_mean_size": 4.9}}}, {"quantity": "the path's highest free energy above the separate reactants at 25 °C, in kJ/mol", "methods_and_checks": ["Each cluster is a free molecule, whose name gives the bond that breaks after a dash, or as atoms 1 and 2 of its SMILES, and one step's rate isn't a film's etch rate. The functionals' values are def2-TZVPD single points by PySCF 2.15.1, in SMD water unless another continuum is named, on B3LYP-D4's structures, which a learned potential proposed, and with B3LYP-D4's vibrations. Any CCSD(T) is Psi4 1.11's DLPNO, with MP2's correction to the basis limit and ωB97M-V's solvation. The separate reactants are the cluster alone, and the etchant with its waters, each at 1 mol/L but for water, which is pure. Every method's barrier is along the path whose top is the lowest found by ωB97M-V, though it may start from a minimum beside that path, and every method's highest free energy is on that same path, which needn't be the lowest by the other methods. These calculations missed their check against measurements. ωB97M-V's barriers are 13 kJ/mol (17%) off on average for molecules in water, and order 49 of 53 clearly different pairs rightly, but its differences are about as far off as the measured ones are large. Against films' etch rates it's 27 kJ/mol (30%) off for Si, Ge and their compounds, and 44 (54%) too low for metals' oxides. It orders only 24 of 35 clear pairs of films rightly, and wrongly makes nitride faster than silica in dilute HF, and Ge slower than Si in H₂O₂."], "members": [{"member": "Si(OH)₃–CH₃", "ωB97M-V": 207.9, "PBE0-D3(BJ)": 201.1, "r²SCAN-D4": 185.5, "LC-ωPBE-D3(BJ)": 207.9, "CCSD(T)": 220.0, "ωB97M-V in C-PCM": 214.1}, {"member": "Si(OH)₃–CH₂CH₂SiH₃", "ωB97M-V": 200.6, "PBE0-D3(BJ)": 197.2, "r²SCAN-D4": 181.5, "LC-ωPBE-D3(BJ)": 202.4, "ωB97M-V in C-PCM": 207.4}, {"member": "Si(OH)₃–CH₂SiH₃", "ωB97M-V": 183.2, "PBE0-D3(BJ)": 175.5, "r²SCAN-D4": 166.6, "LC-ωPBE-D3(BJ)": 193.3, "CCSD(T)": 194.1, "ωB97M-V in C-PCM": 191.3}, {"member": "Si(OH)₃–CH₂Si(OH)₃", "ωB97M-V": 171.9, "PBE0-D3(BJ)": 164.0, "r²SCAN-D4": 156.7, "LC-ωPBE-D3(BJ)": 181.0, "ωB97M-V in C-PCM": 176.7}, {"member": "Si(OH)₃–CH(SiH₃)₂", "ωB97M-V": 152.9, "PBE0-D3(BJ)": 145.5, "r²SCAN-D4": 138.5, "LC-ωPBE-D3(BJ)": 161.8, "ωB97M-V in C-PCM": 166.2}, {"member": "Si(OH)₃–C(SiH₃)₃", "ωB97M-V": 126.4, "PBE0-D3(BJ)": 117.8, "r²SCAN-D4": 108.8, "LC-ωPBE-D3(BJ)": 135.2, "ωB97M-V in C-PCM": 134.5}], "agreement": {"margin": 4.0, "all methods": {"on_each_member's_sign": {"agree": 6, "disagree": 0}, "on_each_pair's_order": {"agree": 14, "disagree": 0, "too_close_to_tell": 1}}, "PBE0-D3(BJ) against ωB97M-V": {"on_each_member's_sign": {"agree": 6, "disagree": 0}, "on_each_pair's_order": {"agree": 14, "disagree": 0, "too_close_to_tell": 1}, "mean_difference": -6.97, "mean_absolute_difference_as_percent_of_the_mean_size": 4.0, "mean_absolute_difference_in_changes_between_members_as_percent_of_their_mean_size": 5.3}, "r²SCAN-D4 against ωB97M-V": {"on_each_member's_sign": {"agree": 6, "disagree": 0}, "on_each_pair's_order": {"agree": 14, "disagree": 0, "too_close_to_tell": 1}, "mean_difference": -17.6, "mean_absolute_difference_as_percent_of_the_mean_size": 10.1, "mean_absolute_difference_in_changes_between_members_as_percent_of_their_mean_size": 9.4}, "LC-ωPBE-D3(BJ) against ωB97M-V": {"on_each_member's_sign": {"agree": 6, "disagree": 0}, "on_each_pair's_order": {"agree": 15, "disagree": 0}, "mean_difference": 6.45, "mean_absolute_difference_as_percent_of_the_mean_size": 3.7, "mean_absolute_difference_in_changes_between_members_as_percent_of_their_mean_size": 12.9}, "ωB97M-V in C-PCM against ωB97M-V": {"on_each_member's_sign": {"agree": 6, "disagree": 0}, "on_each_pair's_order": {"agree": 15, "disagree": 0}, "mean_difference": 7.88, "mean_absolute_difference_as_percent_of_the_mean_size": 4.5, "mean_absolute_difference_in_changes_between_members_as_percent_of_their_mean_size": 8.8}, "CCSD(T) against ωB97M-V": {"on_each_member's_sign": {"agree": 2, "disagree": 0}, "on_each_pair's_order": {"agree": 1, "disagree": 0}, "mean_difference": 11.5, "mean_absolute_difference_as_percent_of_the_mean_size": 5.9, "mean_absolute_difference_in_changes_between_members_as_percent_of_their_mean_size": 4.9}}}, {"quantity": "the free energy of the whole reaction with the neutral reagent, between separate molecules with no explicit water at 25 °C, in kJ/mol", "methods_and_checks": ["Each cluster is a free molecule, whose name gives the bond that breaks after a dash, or as atoms 1 and 2 of its SMILES, and one step's rate isn't a film's etch rate. The functionals' values are def2-TZVPD single points by PySCF 2.15.1, in SMD water unless another continuum is named, on B3LYP-D4's structures, which a learned potential proposed, and with B3LYP-D4's vibrations. Any CCSD(T) is Psi4 1.11's DLPNO, with MP2's correction to the basis limit and ωB97M-V's solvation. The separate reactants are the cluster alone, and the etchant with its waters, each at 1 mol/L but for water, which is pure.", "Against eight measured equilibria, ωB97M-V's net reactions are 28 kJ/mol (109%) too favourable for the four in which HF replaces a borate's OH, and 6 (47%) off on average for the rest."], "members": [{"member": "Si(OH)₃–CH₃", "ωB97M-V": -99.2, "PBE0-D3(BJ)": -93.7, "r²SCAN-D4": -103.7, "LC-ωPBE-D3(BJ)": -94.5, "CCSD(T)": -100.1, "ωB97M-V in C-PCM": -107.6}, {"member": "Si(OH)₃–CH₂CH₂SiH₃", "ωB97M-V": -108.4, "PBE0-D3(BJ)": -102.7, "r²SCAN-D4": -112.9, "LC-ωPBE-D3(BJ)": -102.7, "CCSD(T)": -109.0, "ωB97M-V in C-PCM": -114.7}, {"member": "Si(OH)₃–CH₂SiH₃", "ωB97M-V": -95.7, "PBE0-D3(BJ)": -90.2, "r²SCAN-D4": -100.4, "LC-ωPBE-D3(BJ)": -89.5, "CCSD(T)": -96.1, "ωB97M-V in C-PCM": -101.7}, {"member": "Si(OH)₃–CH₂Si(OH)₃", "ωB97M-V": -92.5, "PBE0-D3(BJ)": -86.8, "r²SCAN-D4": -96.4, "LC-ωPBE-D3(BJ)": -86.7, "CCSD(T)": -94.3, "ωB97M-V in C-PCM": -95.8}, {"member": "Si(OH)₃–CH(SiH₃)₂", "ωB97M-V": -91.8, "PBE0-D3(BJ)": -86.5, "r²SCAN-D4": -96.9, "LC-ωPBE-D3(BJ)": -83.7, "CCSD(T)": -92.4, "ωB97M-V in C-PCM": -95.3}, {"member": "Si(OH)₃–C(SiH₃)₃", "ωB97M-V": -86.7, "PBE0-D3(BJ)": -81.5, "r²SCAN-D4": -92.1, "LC-ωPBE-D3(BJ)": -76.3, "CCSD(T)": -89.4, "ωB97M-V in C-PCM": -89.4}], "agreement": {"margin": 4.0, "all methods": {"on_each_member's_sign": {"agree": 6, "disagree": 0}, "on_each_pair's_order": {"agree": 10, "disagree": 0, "too_close_to_tell": 5}}, "PBE0-D3(BJ) against ωB97M-V": {"on_each_member's_sign": {"agree": 6, "disagree": 0}, "on_each_pair's_order": {"agree": 11, "disagree": 0, "too_close_to_tell": 4}, "mean_difference": 5.48, "mean_absolute_difference_as_percent_of_the_mean_size": 5.7, "mean_absolute_difference_in_changes_between_members_as_percent_of_their_mean_size": 2.8}, "r²SCAN-D4 against ωB97M-V": {"on_each_member's_sign": {"agree": 6, "disagree": 0}, "on_each_pair's_order": {"agree": 11, "disagree": 0, "too_close_to_tell": 4}, "mean_difference": -4.68, "mean_absolute_difference_as_percent_of_the_mean_size": 4.9, "mean_absolute_difference_in_changes_between_members_as_percent_of_their_mean_size": 7.1}, "LC-ωPBE-D3(BJ) against ωB97M-V": {"on_each_member's_sign": {"agree": 6, "disagree": 0}, "on_each_pair's_order": {"agree": 11, "disagree": 0, "too_close_to_tell": 4}, "mean_difference": 6.82, "mean_absolute_difference_as_percent_of_the_mean_size": 7.1, "mean_absolute_difference_in_changes_between_members_as_percent_of_their_mean_size": 27.0}, "CCSD(T) against ωB97M-V": {"on_each_member's_sign": {"agree": 6, "disagree": 0}, "on_each_pair's_order": {"agree": 10, "disagree": 0, "too_close_to_tell": 5}, "mean_difference": -1.17, "mean_absolute_difference_as_percent_of_the_mean_size": 1.2, "mean_absolute_difference_in_changes_between_members_as_percent_of_their_mean_size": 11.5}, "ωB97M-V in C-PCM against ωB97M-V": {"on_each_member's_sign": {"agree": 6, "disagree": 0}, "on_each_pair's_order": {"agree": 11, "disagree": 0, "too_close_to_tell": 4}, "mean_difference": -5.03, "mean_absolute_difference_as_percent_of_the_mean_size": 5.3, "mean_absolute_difference_in_changes_between_members_as_percent_of_their_mean_size": 29.9}}}]}